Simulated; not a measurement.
{"formula": "SrGeS2", "space_group": "Pm", "property": "lattice thermal conductivity", "of": {"temperature_K": 600}, "method": {"name": "the phonons' Boltzmann equation with three-phonon, four-phonon and isotope scattering, and wave-like tunnelling between branches, on forces from r²SCAN", "program": "The DFT code, phono3py 4.13 and FourPhonon 1.3, with our own scripts for the force constants", "known_error": "In our test of r²SCAN near 300 K on 7 crystals with such strongly damped phonons, it was typically a factor of 1.4 from the measured value, and mostly too low."}, "notes": ["The crystal is taken as perfectly ordered, and any mixing of its elements on one kind of site, as in a solid solution, would usually lower the conductivity, and greatly if their masses differ widely.", "The conductivity is a mean over directions, for the perfect lattice as it is at 0 K, whether or not that survives to this temperature.", "The force constants were fitted to the forces in 250 randomly displaced supercells, with Born charges found by perturbation theory with r²SCAN.", "The strongest bonds set the cubic forces' share, which says little of a loosely held atom.", "The carriers' medians are weighted by the heat that each mode carries, and that of the free path needn't be the product of the other two. These medians follow whichever modes still carry the heat, so more scattering can raise them.", "Branches are counted from the lowest at each wavevector.", "The phonons' mesh has 3,757 wavevectors, and a listed mode's share of the heat is that of all its equivalent wavevectors together. The modes nearest Γ also stand for the longer waves that the mesh misses, so their shares, and those of the lowest frequencies, depend on the mesh.", "Tunnelling between branches is in the conductivity, and is left out of the shares of the heat and of the medians.", "An element's sites are numbered in the order in which the structure lists them.", "Wavevectors q are in the reciprocal axes of the conventional cell."], "caution": "Some of these results are doubtful; see the notes after them.", "values": {"conductivity_W_per_m_K": 1.3, "conductivity_by_axis_W_per_m_K": {"a": 1.2, "b": 1.5, "c": 1.3}, "principal_conductivities_W_per_m_K": [1.0, 1.3, 1.5], "isotopically_pure_conductivity_W_per_m_K": 1.3, "conductivity_in_100_nm_grains_W_per_m_K": 1.1, "conductivity_by_axis_within_one_100_nm_grain_W_per_m_K": {"a": 1.0, "b": 1.4, "c": 1.1}, "frequency_below_which_heat_is_carried_in_100_nm_grains_cm-1": {"50%": 62, "90%": 154}, "percent_of_heat_by_the_lowest_three_branches_in_100_nm_grains": 76, "lattice_thermal_diffusivity_mm2_per_s": 0.75, "isochoric_heat_capacity_MJ_per_m3_K": 1.73, "heat_carriers": {"median_free_path_nm": 7.5, "median_speed_km_per_s": 2.5, "median_lifetime_ps": 2.7, "percent_of_heat_capacity_that_carries_half_the_heat": 1.5}, "frequency_below_which_heat_is_carried_cm-1": {"50%": 55, "90%": 145}, "percent_of_heat_by_frequency_cm-1": {"0 to 25": 20, "25 to 50": 25, "50 to 75": 22, "75 to 100": 13, "100 to 125": 7, "125 to 150": 4, "150 to 175": 2, "175 to 200": 2, "200 to 225": 2, "over 225": 4}, "percent_of_heat_by_branch": {"1": 24, "2": 26, "3": 29, "4": 4, "5": 4, "6": 4, "7 to 12": 8}, "modes_that_carry_the_most_heat": [{"branch": 3, "at": "q = (1/17, 0, 0)", "equivalent_wavevectors": 2, "frequency_cm-1": 21, "speed_km_per_s": 4.2, "lifetime_ps": 32, "percent_of_heat": 2.2}, {"branch": 3, "at": "q = (0, 0, 1/13)", "equivalent_wavevectors": 2, "frequency_cm-1": 23, "speed_km_per_s": 5.0, "lifetime_ps": 23, "percent_of_heat": 2.1}, {"branch": 3, "at": "q = (0, 1/17, 1/13)", "equivalent_wavevectors": 4, "frequency_cm-1": 32, "speed_km_per_s": 4.6, "lifetime_ps": 10, "percent_of_heat": 1.5}, {"branch": 2, "at": "q = (0, 0, 1/13)", "equivalent_wavevectors": 2, "frequency_cm-1": 13, "speed_km_per_s": 2.9, "lifetime_ps": 49, "percent_of_heat": 1.5}, {"branch": 3, "at": "q = (0, 1/17, 0)", "equivalent_wavevectors": 2, "frequency_cm-1": 21, "speed_km_per_s": 4.2, "lifetime_ps": 18, "percent_of_heat": 1.3}, {"branch": 1, "at": "q = (0, 1/17, 0)", "equivalent_wavevectors": 2, "frequency_cm-1": 14, "speed_km_per_s": 3.1, "lifetime_ps": 31, "percent_of_heat": 1.2}, {"branch": 1, "at": "q = (1/17, 0, −1/13)", "equivalent_wavevectors": 2, "frequency_cm-1": 16, "speed_km_per_s": 2.9, "lifetime_ps": 37, "percent_of_heat": 1.2}, {"branch": 3, "at": "q = (1/17, 0, −1/13)", "equivalent_wavevectors": 2, "frequency_cm-1": 27, "speed_km_per_s": 4.6, "lifetime_ps": 15, "percent_of_heat": 1.2}], "heat_capacity_weighted_anharmonic_linewidth_percent_of_frequency": 7.9, "cubic_forces_at_classical_thermal_displacements_percent_of_harmonic": 28, "four_phonon_percent_of_heat_carrying_phonons_scattering": 13, "tunnelling_percent_of_conductivity": 14}, "structure": {"cell": {"a": 4.174, "b": 4.06, "c": 5.79, "beta": 106.62}, "sites": [["Sr", "1a", 0, 0, 0], ["Ge", "1b", 0.369, 0.5, 0.4667], ["S", "1a", 0.7091, 0, 0.4406], ["S", "1b", 0.4555, 0.5, 0.873]], "relaxed_in": "r²SCAN", "starting_structure": "a calculated one from the Alexandria database"}, "ground_state": {"method": "r²SCAN", "program": "dft", "energy_above_hull_meV_per_atom": 68, "magnetic_order": "none"}, "notes_on_the_results": {"notes": ["The direction of the lowest principal value lies 28° from the normal to b and c.", "The conductivity would be 15% higher without four-phonon scattering, and 1% lower in the relaxation-time approximation.", "Our own correction for the longest sound waves, which phono3py's mesh samples poorly, gives 8% of the conductivity.", "The grains' walls are taken to scatter every phonon. The conductivity in grains includes 0.18 W/(m K) of tunnelling, which was calculated again with the walls' scattering added to the modes' widths. The values by axis within one grain include tunnelling.", "Tunnelling isn't calculated again for the mean values without four-phonon scattering and with one isotope of each element, but is held at 0.17 W/(m K).", "By the fitted force constants, the lowest optical mode at Γ is 93 cm⁻¹, moving the atoms mostly along a, with 40% of its kinetic energy on Ge, 39% on Sr and 21% on S (14% on S1); and the lowest mode of the waves that double the cell, at q = (0, 0, 1/2), is 56 cm⁻¹, moving the atoms mostly along a, with 45% of its kinetic energy on Sr, 28% on Ge and 26% on S (17% on S2). A mode can be low because its atoms are heavy, so these shares needn't show which atom is held most loosely.", "At 600 K its phonons are strongly damped. Heat then also shifts their frequencies, which is left out, and can change the value by a third or more.", "A separate calculation of its harmonic spectrum, by frozen waves, found no imaginary mode at its own wavevectors.", "The remaining notes are on the crystal's structure and ground state.", "At its size, the gap in r²SCAN is typically 20 to 40% too narrow, by our tests, and can be under half the real one."]}, "run_times": {"this_property": ["Drawing of randomly displaced supercells: 2 s on 4 vCPUs (AMD EPYC).", "r²SCAN single point, 230 runs: from 7 s (16 atoms, 16 k-points) to 25 s (28 atoms, 12 k-points) on 4 vCPUs (AMD EPYC), summing to 55 min.", "r²SCAN single point, 24 runs: from 7 s (32 atoms, 12 k-points) to 17 s (32 atoms, 3×3×3 k-mesh) on 16 vCPUs (AMD EPYC), summing to 4.0 min.", "r²SCAN DFPT permittivity and Born charges with their ground state (4 atoms, 240 k-points, 968-point k-mesh for the density and further k-points of its own for the field's response): 73 s on 16 vCPUs (AMD EPYC).", "phono3py and FourPhonon, phonon Boltzmann transport with three-phonon scattering and randomly sampled four-phonon processes, after a fit of force constants to given forces (4 atoms, 3,757 three-phonon q-points): 5.9 min on 16 vCPUs (AMD EPYC).", "Together these used 6.7 vCPU-hours."]}}